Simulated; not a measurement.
{"formula": "Tl2PuSnTe4", "space_group": "P2/m", "property": "Bader charges", "method": {"name": "r²SCAN+rVV10, with Bader's analysis of the density", "program": "our DFT code", "known_error": "In our tests on over 100 crystals, our DFT code's and VASP's mean charges of an element differed by 0.01 e in the median, and by about 0.3 e at most, in perchlorates, where our DFT code's match a calculation with all the electrons."}, "notes": ["Sites are numbered by element in the order of the structure's list, and are given only where an element's atoms differ by 0.05 e or more.", "A Bader charge is not an oxidation state: in a salt it's usually smaller, and in an alloy it also counts how the atoms share the space.", "Our own script averages the atoms' charges, and gives any maximum of the density on a bond between two like atoms of a non-metal or metalloid to those atoms.", "Electrons between the atoms, as in an electride, count as an atom's unless the density has a maximum there.", "The values leave out spin–orbit coupling.", "The remaining notes are on the crystal's structure and ground state.", "A partly filled 5f shell has several states in r²SCAN, and a calculation can end in one that is up to 0.1 eV per atom above the lowest, with another gap and another ranking of the magnetic orders. In our tests, r²SCAN's volumes for metals with moments on plutonium ran from 6% too small to 10% too large.", "The ground state's moments on plutonium are the spins alone, without the orbital moments that spin–orbit coupling brings. The real moments on plutonium, and their order, may be quite different, and in many such metals they vanish.", "DFT can miss strong correlation in the 5f bands of plutonium, so the real states at the Fermi level may be quite different.", "r²SCAN+rVV10 can give a metal moments that are too large, or that the real one lacks, and can choose the wrong order."], "structure": {"cell": {"a": 7.889, "b": 4.35, "c": 8.33, "beta": 107.42}, "sites": [["Tl", "1a", 0, 0, 0], ["Tl", "1e", 0.5, 0.5, 0], ["Pu", "1f", 0, 0.5, 0.5], ["Sn", "1g", 0.5, 0, 0.5], ["Te", "2m", 0.2383, 0, 0.7213], ["Te", "2n", 0.2566, 0.5, 0.2782]], "relaxed_in": "r²SCAN+rVV10", "starting_structure": "a calculated one from the Alexandria database"}, "values": {"mean_charges_e": {"Tl": 0.46, "Pu": 1.57, "Sn": 0.76, "Te": -0.81}, "charges_of_unlike_sites_e": {"Tl1": 0.43, "Tl2": 0.48, "Te1": -0.88, "Te2": -0.74}, "mean_basin_volumes_Å3": {"Tl": 31.4, "Pu": 23.0, "Sn": 24.8, "Te": 40.5}}, "ground_state": {"method": "r²SCAN+rVV10", "program": "our DFT code", "energy_above_hull_meV_per_atom": 30, "magnetic_order": "antiferromagnetic"}, "run_times": {"this_property": ["Our DFT code, r²SCAN+rVV10 single point with Bader charges (16 atoms, 168 k-points, spin-polarised): 11 min on 32 vCPUs (Intel Xeon)."]}}